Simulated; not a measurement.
{"material": "Fm-3m HoS(100) on Fm-3m TiC(100)", "family": "joints between two conductors", "design": {"substrate": "TiC", "film": "HoS", "fit": 1}, "method": "One abrupt interface between two stoichiometric slabs in vacuum, at 0 K, with the film strained to the substrate. Indices are on the axes of each space group's standard setting. Each crystal was relaxed beforehand in r²SCAN+rVV10 in VASP. The learned potential PET-MAD ranked its faces and endings, and with D3 chose the arrangement, and but for magnetic metals and some other magnets set the film's thinning and inner displacements and each slab's far face, which DFT holds as they are. r²SCAN+rVV10 in our DFT code (PAW, 480 eV, dipole correction) relaxed up to 6 Å on each side of the interface, and the same atoms of each slab alone, for up to three pairs of endings. The values are those of the pair with the highest work of separation less the cost of its two cuts, which is the potential's less what the bare slabs gain in DFT.", "check_against_measurements": {"summary": "The works were compared with published values for 30 pairs. The 6 pairs of solid elements, whose values rest on estimated surface energies, were 0.27 J/m² off (root mean square), but the 24 of a metal on a carbide, nitride or boride, mostly measured as liquid drops and then raised by 28% (the median by which the solid metals' calculated surface energies exceed their liquids' measured surface tensions), were 1.3 J/m² too high on average, and their differences hardly beat predicting none (1.15 against 1.26 J/m²). The work functions of 41 faces, nearly all of elements, were 0.31 eV off, and 0.11 eV too low on average. Works between other compounds, and the distance, are unchecked. About a fifth of the library was added after this comparison: most of its magnets, ordered alloys and semimetals, every crystal of over 24 atoms, and those with Pr, Nd or a noble gas.", "properties": {"work of separation": {"bar": "missed, with an error in a change of 1.18 J/m², against a bar of 0.45 and 1.44 for predicting no change", "least_change_taken_as_resolved": "1.45 J/m²"}, "contact potential": {"bar": "missed, with an error in a change of 0.41 eV, against a bar of 0.30 and 0.82 for predicting no change", "least_change_taken_as_resolved": "0.45 eV"}}}, "warnings": ["The 4f electrons of Ho are held in the core, as for a trivalent atom, by pslibrary's PAW files with an added f projector that was set by agreement with VASP.", "Nothing tests how far the two crystals would react in time, or whether this interface could be grown. Other faces, endings or oxygen contents can give very different values."], "caution": "Some of these results are doubtful; see the notes after them.", "substrate": {"formula": "TiC", "space_group": "Fm-3m", "lattice_lengths_A": [4.326, 4.326, 4.326], "face": "(100)", "cells_in_the_ending": 1, "outer_planes_before_relaxing": "TiC, TiC at 2.2 Å", "on_the_relaxed_bare_face": "each element's outermost atom lies at a depth of 0.0 Å for C and 0.1 Å for Ti", "bare_work_function_eV": 4.63}, "film": {"formula": "HoS", "space_group": "Fm-3m", "lattice_lengths_A": [5.457, 5.457, 5.457], "face": "(100)", "cells_in_the_ending": 1, "outer_planes_before_relaxing": "HoS, HoS at 2.7 Å", "on_the_relaxed_bare_face": "each element's outermost atom lies at a depth of 0.0 Å for S and 0.3 Å for Ho", "note": "The lattice lengths are the unstrained crystal's, and the bare levels the strained film's.", "bare_work_function_eV": 2.33}, "fit": "5 cells of HoS(100) on 8 of TiC(100), with [031] along [001], in 74.9 Å² and 146 atoms; the film is strained by +0.3% and +0.3% in the plane and +0.2% along its normal", "values": {"work_of_separation_J_per_m2": 1.5, "shortest_distance_across_A": 2.43, "contact_potential_eV": -2.3}, "standard_errors": {}, "definitions": {"work_of_separation_J_per_m2": "The energy to part the interface into two relaxed slabs, with the film still strained.", "shortest_distance_across_A": "The shortest distance between an atom of the substrate and one of the film.", "contact_potential_eV": "The film's work function less the substrate's, on the bare faces that join."}, "search": ["the learned potential PET-MAD, with D3's dispersion, relaxed 32 placings, and has a work of separation of 1.78 J/m² for this one", "TiC ends, before relaxing and in one cell of its face, in TiC, TiC at 2.2 Å", "HoS ends, before relaxing and in one cell of its face, in HoS, HoS at 2.7 Å", "the potential has no spin, and was given Y in place of Ho"], "other_endings": [], "bonding": "shortest distance across 2.43 Å (Ho–C, the film's atom first); contacts within 1.17 times their covalent radii and 0.7 Å of both atoms' shortest: Ho–C 8.0 per nm² at 2.43–2.77 Å, Ho–Ti 5.3 per nm² at 2.86–3.05 Å, S–Ti 2.7 per nm² at 2.92–2.93 Å", "structure": {"cell_A": [[6.118, 6.118, 0.0], [-6.118, 6.118, 0.0], [0.0, 0.0, 38.4]], "symbols": "Ti C Ti C Ti C Ti C Ti C Ti C Ti C Ti C Ti C Ti C Ti C Ti C Ti C Ti C Ti C Ti C Ti C Ti C Ti C Ti C Ti C Ti C Ti C Ti C Ti C Ti C Ti C Ti C Ti C Ti C Ti C Ti C Ti C Ti C Ti C Ti C Ti C Ti C Ti C Ti C Ti C Ti C Ti C Ti C Ti C Ti C Ti C Ti C Ho S Ho S Ho S Ho S Ho S Ho S Ho S Ho S Ho S Ho S Ho S Ho S Ho S Ho S Ho S Ho S Ho S Ho S Ho S Ho S Ho S Ho S Ho S Ho S Ho S", "substrate_atoms": 96, "positions_from_the_learned_potential_A": [[-1.53, 4.59, 6.81], [3.06, 9.18, 6.71], [-3.06, 3.06, 8.9], [-1.53, 4.59, 8.88], [-1.53, 4.59, 11.04], [3.06, 9.18, 11.04], [3.05, 9.17, 13.21], [-1.54, 4.58, 13.21], [-1.54, 4.56, 15.33], [3.06, 9.16, 15.45], [-3.0, 3.01, 17.56], [-1.49, 4.55, 17.67], [-1.53, 7.65, 6.81], [-3.06, 6.12, 6.71], [-3.06, 6.12, 8.9], [-1.53, 7.65, 8.88], [-1.53, 7.65, 11.04], [-3.06, 6.12, 11.04], [-3.05, 6.11, 13.19], [-1.52, 7.65, 13.21], [-1.51, 7.67, 15.33], [-3.04, 6.11, 15.38], [-3.02, 6.16, 17.39], [-1.57, 7.7, 17.66], [1.53, 1.53, 6.81], [6.12, 6.12, 6.71], [-0.0, 0.0, 8.9], [1.53, 1.53, 8.88], [1.53, 1.53, 11.04], [-0.0, 12.23, 11.04], [0.0, 12.23, 13.19], [-4.58, 7.64, 13.19], [-4.56, 7.63, 15.27], [-6.1, 6.11, 15.37], [-6.05, 6.15, 17.38], [-4.54, 7.67, 17.48], [1.53, 4.59, 6.81], [-0.0, 3.06, 6.71], [-0.0, 3.06, 8.9], [1.53, 4.59, 8.88], [1.53, 4.59, 11.04], [-0.0, 3.06, 11.04], [-0.01, 3.06, 13.17], [1.52, 4.59, 13.19], [1.5, 4.6, 15.28], [-0.01, 3.04, 15.31], [0.04, 3.01, 17.27], [1.47, 4.57, 17.49], [1.53, 7.65, 6.81], [-0.0, 6.12, 6.71], [-0.0, 6.12, 8.9], [1.53, 7.65, 8.88], [1.53, 7.65, 11.04], [-0.0, 6.12, 11.04], [-0.0, 6.13, 13.19], [1.52, 7.65, 13.23], [1.51, 7.67, 15.37], [-0.02, 6.12, 15.38], [-0.03, 6.08, 17.39], [1.48, 7.62, 17.74], [1.53, 10.71, 6.81], [-0.0, 9.18, 6.71], [-0.0, 9.18, 8.9], [1.53, 10.71, 8.88], [-4.59, 4.59, 11.04], [-0.0, 9.18, 11.04], [0.01, 9.18, 13.2], [1.53, 10.7, 13.23], [1.55, 10.68, 15.37], [0.0, 9.19, 15.45], [-0.06, 9.23, 17.56], [-4.54, 4.62, 17.73], [4.59, 4.59, 6.81], [3.06, 3.06, 6.71], [3.06, 3.06, 8.9], [4.59, 4.59, 8.88], [4.59, 4.59, 11.04], [-3.06, 9.18, 11.04], [-3.05, 9.18, 13.17], [-1.52, 10.71, 13.21], [4.61, 4.61, 15.33], [3.06, 3.07, 15.31], [3.01, 3.1, 17.27], [4.55, 4.65, 17.68], [4.59, 7.65, 6.81], [3.06, 6.12, 6.71], [3.06, 6.12, 8.9], [4.59, 7.65, 8.88], [-1.53, 1.53, 11.04], [3.06, 6.12, 11.04], [3.06, 6.13, 13.19], [4.58, 7.64, 13.21], [4.57, 7.63, 15.33], [3.04, 6.12, 15.38], [2.99, 6.08, 17.39], [4.63, 7.59, 17.68], [-3.96, 4.92, 31.38], [3.39, 8.59, 31.69], [3.39, 8.59, 28.82], [-3.96, 4.92, 28.75], [-3.95, 4.92, 26.03], [3.39, 8.59, 26.03], [3.39, 8.6, 23.3], [-3.97, 4.92, 23.19], [-4.08, 4.92, 20.1], [3.4, 8.67, 20.54], [-0.28, 3.7, 31.38], [0.94, 1.25, 31.69], [0.94, 1.25, 28.82], [-0.29, 3.7, 28.75], [-0.28, 3.7, 26.03], [0.94, 1.25, 26.03], [0.94, 1.25, 23.33], [-0.29, 3.7, 23.18], [-0.31, 3.84, 19.99], [0.89, 1.27, 20.63], [0.94, 7.37, 31.38], [2.16, 4.92, 31.69], [2.16, 4.92, 28.82], [0.94, 7.37, 28.75], [0.94, 7.37, 26.03], [2.16, 4.92, 26.03], [2.16, 4.92, 23.32], [0.95, 7.37, 23.19], [1.05, 7.36, 20.11], [2.21, 4.9, 20.63], [4.61, 6.15, 31.38], [-0.28, 9.82, 31.69], [-0.28, 9.82, 28.82], [4.61, 6.15, 28.75], [4.61, 6.15, 26.03], [-0.28, 9.82, 26.03], [-0.29, 9.81, 23.31], [4.61, 6.15, 23.17], [4.6, 6.16, 19.98], [-0.31, 9.73, 20.54], [-2.73, 8.59, 31.38], [-1.51, 6.15, 31.69], [-1.51, 6.15, 28.82], [-2.73, 8.59, 28.75], [-2.73, 8.59, 26.03], [-1.51, 6.15, 26.03], [-1.51, 6.15, 23.35], [-2.74, 8.59, 23.18], [-2.7, 8.45, 20.0], [-1.51, 6.14, 20.67]], "relaxed_positions_A": [[-1.53, 4.59, 6.81], [3.06, 9.18, 6.71], [-3.06, 3.06, 8.9], [-1.53, 4.59, 8.88], [-1.53, 4.59, 11.04], [3.06, 9.18, 11.04], [3.05, 9.17, 13.2], [-1.54, 4.59, 13.22], [-1.54, 4.57, 15.33], [3.05, 9.16, 15.45], [-3.01, 3.02, 17.57], [-1.48, 4.54, 17.66], [-1.53, 7.65, 6.81], [-3.06, 6.12, 6.71], [-3.06, 6.12, 8.9], [-1.53, 7.65, 8.88], [-1.53, 7.65, 11.04], [-3.06, 6.12, 11.04], [-3.05, 6.11, 13.19], [-1.52, 7.65, 13.22], [-1.51, 7.67, 15.33], [-3.04, 6.11, 15.39], [-3.02, 6.16, 17.42], [-1.57, 7.71, 17.65], [1.53, 1.53, 6.81], [6.12, 6.12, 6.71], [-0.0, 0.0, 8.9], [1.53, 1.53, 8.88], [1.53, 1.53, 11.04], [-0.0, 12.23, 11.04], [0.0, 12.23, 13.19], [-4.58, 7.64, 13.2], [-4.57, 7.63, 15.28], [-6.1, 6.11, 15.38], [-6.06, 6.15, 17.41], [-4.53, 7.68, 17.48], [1.53, 4.59, 6.81], [-0.0, 3.06, 6.71], [-0.0, 3.06, 8.9], [1.53, 4.59, 8.88], [1.53, 4.59, 11.04], [-0.0, 3.06, 11.04], [-0.01, 3.06, 13.17], [1.52, 4.6, 13.2], [1.51, 4.61, 15.29], [-0.01, 3.04, 15.32], [0.04, 3.02, 17.3], [1.47, 4.55, 17.49], [1.53, 7.65, 6.81], [-0.0, 6.12, 6.71], [-0.0, 6.12, 8.9], [1.53, 7.65, 8.88], [1.53, 7.65, 11.04], [-0.0, 6.12, 11.04], [-0.0, 6.13, 13.19], [1.53, 7.65, 13.23], [1.52, 7.67, 15.36], [-0.01, 6.13, 15.39], [-0.03, 6.08, 17.42], [1.48, 7.6, 17.77], [1.53, 10.71, 6.81], [-0.0, 9.18, 6.71], [-0.0, 9.18, 8.9], [1.53, 10.71, 8.88], [-4.59, 4.59, 11.04], [-0.0, 9.18, 11.04], [0.01, 9.18, 13.2], [1.53, 10.7, 13.23], [1.54, 10.68, 15.36], [0.01, 9.19, 15.45], [-0.05, 9.22, 17.57], [-4.54, 4.64, 17.76], [4.59, 4.59, 6.81], [3.06, 3.06, 6.71], [3.06, 3.06, 8.9], [4.59, 4.59, 8.88], [4.59, 4.59, 11.04], [-3.06, 9.18, 11.04], [-3.05, 9.18, 13.17], [-1.53, 10.71, 13.22], [4.61, 4.6, 15.32], [3.07, 3.08, 15.32], [3.02, 3.09, 17.3], [4.54, 4.64, 17.68], [4.59, 7.65, 6.81], [3.06, 6.12, 6.71], [3.06, 6.12, 8.9], [4.59, 7.65, 8.88], [-1.53, 1.53, 11.04], [3.06, 6.12, 11.04], [3.06, 6.13, 13.19], [4.58, 7.64, 13.22], [4.57, 7.63, 15.33], [3.04, 6.13, 15.39], [3.0, 6.08, 17.41], [4.64, 7.59, 17.69], [-3.96, 4.92, 31.22], [3.38, 8.59, 31.53], [3.38, 8.59, 28.66], [-3.96, 4.92, 28.59], [-3.96, 4.92, 25.87], [3.38, 8.59, 25.87], [3.36, 8.6, 23.15], [-3.97, 4.92, 23.09], [-4.09, 4.9, 20.14], [3.41, 8.67, 20.44], [-0.29, 3.7, 31.22], [0.93, 1.25, 31.53], [0.93, 1.25, 28.66], [-0.29, 3.7, 28.59], [-0.29, 3.7, 25.87], [0.93, 1.25, 25.87], [0.93, 1.24, 23.15], [-0.29, 3.7, 23.06], [-0.33, 3.82, 20.03], [0.89, 1.28, 20.5], [0.93, 7.37, 31.22], [2.16, 4.92, 31.53], [2.15, 4.92, 28.66], [0.93, 7.37, 28.59], [0.93, 7.37, 25.87], [2.16, 4.92, 25.87], [2.16, 4.94, 23.15], [0.94, 7.37, 23.09], [1.05, 7.38, 20.15], [2.2, 4.9, 20.5], [4.6, 6.15, 31.22], [-0.29, 9.82, 31.53], [-0.29, 9.82, 28.66], [4.6, 6.15, 28.59], [4.6, 6.14, 25.87], [-0.29, 9.82, 25.87], [-0.28, 9.81, 23.15], [4.6, 6.14, 23.06], [4.6, 6.15, 20.0], [-0.33, 9.74, 20.44], [-2.74, 8.59, 31.22], [-1.52, 6.15, 31.53], [-1.52, 6.14, 28.66], [-2.74, 8.59, 28.59], [-2.74, 8.59, 25.87], [-1.52, 6.14, 25.87], [-1.51, 6.14, 23.15], [-2.74, 8.59, 23.06], [-2.7, 8.47, 20.03], [-1.52, 6.14, 20.48]], "largest_force_eV_per_A": 0.062}, "notes_on_the_results": {"known_limit": "Where our DFT code holds a lanthanide's 4f shell in the core, it uses pslibrary's PAW files with an added f projector. That projector was set by agreement with VASP, so a repeat in VASP isn't wholly independent. "}, "run_times": ["structure search with the learned potential PET-MAD and D3 (146 atoms): 164 s on 16 vCPUs (AMD EPYC).", "r²SCAN+rVV10 relaxation of a slab in our DFT code, 3 runs (50 to 146 atoms): 68 to 313 s each on 16 vCPUs (Intel Xeon).", "r²SCAN+rVV10 single point of a slab in our DFT code, 3 runs (50 to 146 atoms): 51 to 420 s each on 16 vCPUs (Intel Xeon)."]}